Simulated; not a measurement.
{"formula": "Mg14MnZn", "space_group": "Amm2", "property": "magnetic ground state among collinear orders", "method": {"name": "r²SCAN", "program": "dft", "known_error": "On metals of V to Ni other than oxides and halides in our tests, it told rightly whether a magnet has a net moment or is an antiferromagnet in 82 of 96, made strong magnets' net moments 14% too large on average, and gave moments to 13 of 22 that have no magnetic order. Its competing phases and elements may have used any of our builds. Put on one zero, their energies agreed within 0.13 meV per atom in nine of ten, but about one magnetic run in fifty ended in another state."}, "notes": ["The moments are spins alone, and a site's is that within a sphere whose radius is about 0.4 of its atom's shortest bond.", "A label such as Mg6 counts that element's sites, in the structure's order.", "Moments that are too large can reverse the polarisation's sign, as they do in iron.", "In our tests r²SCAN made most magnetic metals' net moments too large, a few by over half. A weak moment can be several times too large, and even a large one may not be real."], "caution": "Some of these results are doubtful; see the notes after them.", "structure": {"cell": {"a": 10.043, "b": 6.281, "c": 10.814}, "sites": [["Mg", "2a", 0, 0, 0.0007], ["Mg", "2a", 0, 0, 0.5], ["Mg", "4c", 0.255, 0, 0.167], ["Mg", "4c", 0.2524, 0, 0.6665], ["Mg", "4d", 0, 0.2507, 0.7524], ["Mg", "4e", 0.5, 0.2476, 0.7474], ["Mg", "8f", 0.2633, 0.2498, 0.4214], ["Mn", "2b", 0.5, 0, 0.5032], ["Zn", "2b", 0.5, 0, 0.0007]], "relaxed_in": "r²SCAN", "starting_structure": "a calculated one from the Alexandria database"}, "values": {"magnetic_order": "ferromagnetic", "kind_of_order_is_decided_in_this_method": true, "net_moment_μB_per_formula_unit": 4.05, "magnetisation_T": 0.14, "site_moments_μB": {"Mg6": -0.04, "Mn": 4.24, "Zn": -0.03}, "spin_polarisation_at_fermi_level_percent": -14, "list_of_orders": [{"order": "parallel spins", "energy_meV_per_magnetic_atom": 0}, {"order": "spins opposed in none of the Mn–Mn pairs at 6.27 Å and half at 10.03 Å", "energy_meV_per_magnetic_atom": 15.3}, {"order": "spins opposed in none of the Mn–Mn pairs at 6.27 Å and all at 10.03 Å", "energy_meV_per_magnetic_atom": 20}, {"order": "spins opposed in 2/3 of the Mn–Mn pairs at 6.27 Å and none at 10.03 Å", "energy_meV_per_magnetic_atom": 24}]}, "ground_state": {"method": "r²SCAN", "program": "dft", "energy_above_hull_meV_per_atom": 43}, "notes_on_the_results": {"notes": ["By their coarse meshes of k-points, the list's energies can be several meV off.", "The polarisation is averaged over about 0.1 eV, and is negative since it favours the minority spin.", "This is the lowest state found from seven collinear starts. The list's distances and energies, per Mn, are from rougher runs with fewer k-points, on the structure relaxed from parallel spins. With the two compared states relaxed and with the full k-points, the best other state of short period (spins opposed in none of the pairs at 6.27 Å and all at 10.03 Å) lies 27 meV per Mn higher. An order that turns over less often, as with two layers up and two down, or unevenly, as with one spin in four, lies closer to parallel spins, at +12.7 meV per Mn with the full k-points, but isn't counted as the best other state. The list leaves out further states, from +42 up."]}}